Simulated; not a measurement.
{"formula": "Mn2FeGaO6", "space_group": "P1", "property": "electric field gradients and quadrupole couplings", "method": {"name": "r²SCAN+U (U = 1.7 eV on Mn and 2.5 eV on Fe)", "program": "dft", "known_error": "In our tests on 74 crystals, none a known magnet or with a U, 83 quadrupole couplings lay typically 10% from the measured ones, but small ones can be far off, and in four salts with nearly degenerate d orbitals Fe's Mössbauer splittings were mostly 1.6 to 3 times too large."}, "notes": ["The gradients are for atoms at rest. Vzz is the tensor's principal value of largest size. A coupling is the size of eQVzz/h, for the isotope's tabulated quadrupole moment Q (Stone, IAEA, INDC(NDS)-0833, 2021). A site's number counts its element's sites in the structure's order.", "The gradients are those of the magnetic state, whose order, uneven filling of the orbitals or slight distortion can give a site a gradient or an asymmetry that the structure's symmetry forbids. Where it makes a site's atoms differ, the largest is given. An NQR line leaves out the hyperfine field of that order, which would split it.", "The remaining notes are on the crystal's structure and ground state.", "In our tests on oxides, the gap in r²SCAN with a U missed measured ones by 0.5 eV on average, and was about as often too wide as too narrow.", "r²SCAN+U can choose the wrong magnetic order, or give one to a crystal that really has none."], "caution": "Some of these results are doubtful; see the notes after them.", "values": {"sites": {"Mn1": {"Vzz_1e21_V_per_m2": -2.78, "asymmetry": 0.49, "isotope": "55Mn", "quadrupole_coupling_size_MHz": 22.2, "highest_NQR_line_MHz": 6.39}, "Mn2": {"Vzz_1e21_V_per_m2": -2.6, "asymmetry": 0.59, "isotope": "55Mn", "quadrupole_coupling_size_MHz": 20.7, "highest_NQR_line_MHz": 5.87}, "Fe": {"Vzz_1e21_V_per_m2": 3.49, "asymmetry": 0.79}, "Ga": {"Vzz_1e21_V_per_m2": 3.98, "asymmetry": 0.57, "Vzz_axis": "at 82° to its shortest bond (to O)", "isotope": "69Ga", "quadrupole_coupling_size_MHz": 16.4, "highest_NQR_line_MHz": 8.66}, "O1": {"Vzz_1e21_V_per_m2": -5.05, "asymmetry": 0.41, "isotope": "17O", "quadrupole_coupling_size_MHz": 3.13, "highest_NQR_line_MHz": 0.909}, "O2": {"Vzz_1e21_V_per_m2": -6.32, "asymmetry": 0.65, "isotope": "17O", "quadrupole_coupling_size_MHz": 3.91, "highest_NQR_line_MHz": 1.1}, "O3": {"Vzz_1e21_V_per_m2": 3.88, "asymmetry": 0.99, "isotope": "17O", "quadrupole_coupling_size_MHz": 2.4, "highest_NQR_line_MHz": 0.637}, "O4": {"Vzz_1e21_V_per_m2": -5.29, "asymmetry": 0.32, "isotope": "17O", "quadrupole_coupling_size_MHz": 3.27, "highest_NQR_line_MHz": 0.963}, "O5": {"Vzz_1e21_V_per_m2": -5.54, "asymmetry": 0.46, "isotope": "17O", "quadrupole_coupling_size_MHz": 3.43, "highest_NQR_line_MHz": 0.99}, "O6": {"Vzz_1e21_V_per_m2": -6.7, "asymmetry": 0.1, "isotope": "17O", "quadrupole_coupling_size_MHz": 4.15, "highest_NQR_line_MHz": 1.24}}}, "structure": {"cell": {"a": 5.02, "b": 5.072, "c": 5.347, "alpha": 64.99, "beta": 62.2, "gamma": 60.46}, "sites": [["Mn", "1a", 0, 0, 0], ["Mn", "1a", 0.4987, 0.4999, 0.4978], ["Fe", "1a", 0.7085, 0.7131, 0.8799], ["Ga", "1a", 0.1969, 0.2099, 0.3847], ["O", "1a", 0.1105, 0.4174, 0.685], ["O", "1a", 0.2822, 0.9218, 0.191], ["O", "1a", 0.3997, 0.7957, 0.7041], ["O", "1a", 0.592, 0.2897, 0.208], ["O", "1a", 0.807, 0.0916, 0.7152], ["O", "1a", 0.8877, 0.5823, 0.2224]], "relaxed_in": "r²SCAN+U (U = 1.7 eV on Mn and 2.5 eV on Fe)", "starting_structure": "a calculated one from the Alexandria database"}, "ground_state": {"method": "r²SCAN+U", "program": "dft", "energy_above_hull_meV_per_atom": 43, "magnetic_order": "ferrimagnetic"}, "notes_on_the_results": {"notes": ["By Löwdin's projections, Ga's p orbital along the axis of Vzz holds 0.45 electrons, and the two across it 0.46 each on average. These counts move charge from anions to cations, so they compare only between sites with like neighbours, and to about 0.03 electron. In our tests an imbalance of under 0.2 electron followed the gradient poorly.", "Where the asymmetry is near 1, Vzz's sign and axis say little.", "The remaining notes are on the crystal's structure and ground state.", "The electrons with a U may settle in several states, and this is the lowest that a search found in this cell."]}, "run_times": {"this_property": ["r²SCAN+U single point with electric field gradients (10 atoms, 448 k-points, spin-polarised): 50 s on 16 vCPUs (AMD EPYC).", "r²SCAN+U single point (10 atoms, 448 k-points, spin-polarised): 72 s on 16 vCPUs (AMD EPYC).", "Together these used 33 vCPU-minutes."]}}